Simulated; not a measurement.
{"formula": "Ba3V2O8", "space_group": "R-3m", "property": "the band gap in LAK, TASK, mTASK or HLE17, semilocal stand-ins for a hybrid", "method": {"name": "a meta-GGA made for gaps, starting from the crystal as relaxed in r²SCAN", "program": "VASP 6.6.1", "settings": {"functional": "mTASK"}, "run_in": "mTASK", "in_general": "Each meta-GGA is self-consistent on the ground state's structure and magnetic order, without spin–orbit coupling. Against measured gaps, our mean signed errors for s–p semiconductors and for insulators over 4.5 eV were: TASK +0.1 and −0.5 eV, mTASK +0.4 and +0.5, LAK −0.2 and −2.4, HLE17 −0.3 and −1.7, and r²SCAN −0.6 and −2.5. All were low for oxides with empty d shells, and TASK averaged −0.7 in oxides and fluorides. VASP gives the levels, and our own scripts find the band edges. Any check in GPAW calls Libxc through a wrapper of our own for LAK and HLE17, and makes some of its PAW files afresh."}, "values": {"band_gap_in_mTASK_in_eV": 4.91, "excess_of_the_least_direct_gap_over_the_band_gap_in_mTASK_in_eV": 0.13}, "structure": {"cell": {"a": 5.79, "c": 21.344}, "sites": [["Ba", "3a", 0, 0, 0], ["Ba", "6c", 0, 0, 0.2051], ["V", "6c", 0, 0, 0.4072], ["O", "6c", 0, 0, 0.3276], ["O", "18h", 0.161, 0.839, 0.5657]], "relaxed_in": "r²SCAN", "starting_structure": "a measured one from the Crystallography Open Database"}, "notes_on_the_results": {"notes": ["Band gap in mTASK, by VASP, on the structure that r²SCAN gave: 4.91 eV, indirect, from the zone-boundary point k = (0, 0, 1.5) to the zone-boundary point k = (0.5, 0, 0.5). The least direct gap is 5.04 eV, at the zone-boundary point k = (0.5, 0, 0.5). Here k is in the reciprocal axes of the conventional cell.", "Band gap in r²SCAN itself, by our DFT code in the ground state: 4.19 eV, indirect, from the zone-boundary point k = (0, 0, 1.5) to the zone-boundary point k = (0.5, 0, 0.5)."]}, "run_times": {"this_calculation": ["VASP, mTASK ground state and band-edge search (13 atoms, 4×4×4 k-mesh): 3.4 min on 16 vCPUs (AMD EPYC)."]}}